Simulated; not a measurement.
{"formula": "SrCuSeF", "space_group": "P4/nmm", "property": "point defect", "of": {"defect": "Sr vacancy"}, "method": {"name": "r²SCAN supercell at one k-point, searched from several starting structures in PBEsol, corrected for its size, and set against HSE06's band edges", "program": "VASP 6.6.1, with our DFT code for the band edges and the permittivity, and pydefect 0.10.1 for the correction", "known_error": "This sort of defect wasn't checked systematically, but donors' levels deeper than 0.1 eV were 0.4 eV from measured ones on average, and anion vacancies' 0.6 eV; formation energies were 0.5 eV off for Schottky and Frenkel pairs, nearly all in halides, and a like calculation of neutral oxygen vacancies was 0.8 eV off."}, "notes": ["Charges from +2 to −2 were calculated, in a supercell of 64 atoms whose images lie 11.5 Å apart. There, at one mean-value k-point, away from Γ, VASP relaxed 13 defect structures with PBEsol, and then, with r²SCAN, the best at each charge that the defect held. A relaxation stops, often at its first step in the second functional, once it is predicted to gain under 4 meV more in the first or 8 meV in the second, and that gain is counted. One that runs out of steps may have up to 50 meV left. The size correction (after Kumagai and Oba) uses a static permittivity of 11.5 to 12.7 by axis.", "At a charge of 0 or above, the vacancy's holes can bond the anions around it in many ways. So further starting structures brought those anions together, or moved one towards the empty site. The most promising new structures, if any, were also relaxed in r²SCAN, and count where it finds them clearly lower. A still lower one isn't ruled out.", "The remaining notes are on the crystal's structure and ground state.", "r²SCAN puts Cu's and Ag's filled d levels too high, so such a compound's gap is typically 0.6 to 1.1 eV too narrow, and can close."], "caution": "Some of these results are doubtful; see the notes after them.", "structure": {"origin_choice": 2, "cell": {"a": 4.05, "c": 8.846}, "sites": [["Sr", "2c", 0.25, 0.25, 0.3392], ["Cu", "2a", 0.75, 0.25, 0], ["Se", "2c", 0.25, 0.25, 0.8318], ["F", "2b", 0.75, 0.25, 0.5]], "relaxed_in": "r²SCAN", "starting_structure": "a calculated one from the Materials Project"}, "values": {"host_band_gap_eV": 2.49, "stable_charges": [-1, -2], "further_charges_may_be_stable": true, "transition_levels": [{"charges": "-1/-2", "above_valence_band_eV": null, "below_conduction_band_eV": null}], "formation_energy_with_fermi_level_at_valence_band_top_eV": {"-1": null, "-2": 2.47}, "formation_energy_with_fermi_level_in_mid_gap_eV": -0.02, "growth_for_these_energies": {"favours_the_defect": "most", "chemical_potentials_from_elements_at_0_K_eV": {"Sr": -4.53}, "in_equilibrium_with": ["solid SrF₂ from the Materials Project", "solid CuSe from our own calculations"]}, "opposite_growth": {"chemical_potentials_from_elements_at_0_K_eV": {"Sr": -4.16}, "in_equilibrium_with": ["elemental Cu", "solid SrF₂ from the Materials Project", "solid SrSe from the Materials Project"], "adds_to_formation_energy_eV": 0.36}}, "ground_state": {"method": "r²SCAN", "program": "our DFT code", "energy_above_hull_meV_per_atom": 0, "magnetic_order": "none"}, "notes_on_the_results": {"notes": ["Aligned by the mean electrostatic potential, HSE06's valence-band top lies 0.64 eV below r²SCAN's, and its conduction-band bottom 0.09 eV above r²SCAN's, whose gap is 1.76 eV with the supercell's settings. Unless it is said below, a deep level stays put while those edges move, so its depth changes by that edge's shift.", "The level (−1/−2) isn't settled: at a charge of −1, no state was found that holds its hole, but with a calculated band mass of 1.2 free-electron masses that would be bound too tightly for a hydrogen-like model. It isn't known whether the defect can turn positive.", "At a charge of −2, its 4 nearest F (at first 2.47 Å away) move about 0.2 Å outwards.", "These further numbers aren't settled. With a calculated band mass of 1.2 free-electron masses, a hydrogen-like model would bind the hole at a charge of −1 by roughly 0.44 eV, though it doesn't hold for so tight an orbit.", "Whether a charge more positive than −1 is stable isn't known, since that turns on an energy that this method can't give.", "These numbers aren't settled, and are only for information. With the Fermi level at the valence-band top, the formation energy came out at 2.11 eV or less at a charge of 0 and 2.22 eV or less at −1. A bound isn't a run's energy, but that of the next charge with a weakly bound carrier added.", "F₂ is taken as no richer than at 1000 K and 1 bar, and all else is at 0 K. With the Fermi level less than 1.25 eV below the conduction-band bottom its energy is below zero, so it would form until it had pushed the Fermi level back.", "HSE06 often makes so wide a gap too narrow, by a few tenths of an eV or, in the widest, by over 2 eV, so levels may lie further from one edge or both than is given, and one just inside the true gap may be missed. The edges' error also passes into the formation energies of charged states, and of those with a shallow or localised carrier."]}, "run_times": {"this_property": ["Our DFT code, r²SCAN single point (8 atoms, 64 k-points): 6 s on 4 vCPUs (AMD EPYC).", "Our DFT code, HSE06 single point (8 atoms, 64 k-points): 15 s on 16 vCPUs (AMD EPYC).", "Our DFT code, r²SCAN single point with band energies (8 atoms, 128 k-points, bands at 4 k-points): 8 s on 4 vCPUs (AMD EPYC).", "Our DFT code, r²SCAN DFPT Γ-point phonons, permittivity and Born charges with their ground state (8 atoms, 100 k-points, further k-points of its own for the field's response): 36 s on 16 vCPUs (AMD EPYC).", "pydefect, finite-size charge corrections, 6 runs: 2 to 3 s each on 4 vCPUs (Intel Xeon), summing to 15 s.", "Its runs, timed or not, include those on the perfect crystal, and any on an element, but not those behind its hull of competing phases."]}}